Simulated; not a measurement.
{"material": "Fm-3m CaF₂(111) on P-6m2 WN(0001)", "what": "A dielectric film's permittivity, and the inverse capacitance of its ideal interface, calculated in r²SCAN+rVV10", "check_against_measurements": "The interface capacitance from this method failed its check against measurements, so it is only an ideal, abrupt interface's and shouldn't be taken for a real device's. On six measured capacitors it did worse than guessing, being about 60 m²/F too low for two of amorphous Al₂O₃, for which sapphire stood in, and from 7 too low to 9 too high for the others. The permittivities were far better than guessing, but also missed the bars that were set beforehand: the static one through a few crystals with soft modes, and the electronic one narrowly.", "cell": {"method": "Both lattices are from r²SCAN+rVV10 in VASP, and the electrode is strained to fit the film. This is the pair's smallest fit, whose faces needn't be those that would grow. The learned potential PET-MAD, with D3's dispersion, relaxed 32 placings and chose the endings and how the two lie. r²SCAN+rVV10 in our DFT code then relaxed the stack to 0.01 eV/Å, within any symmetry that it nearly had, and with the electrode's last 3 Å held where that potential left it. The DFT runs have no spin. It wasn't searched for unstable modes, and nothing tests whether the two would react.", "film": {"bulk_lattice_lengths_A": [5.427, 5.427, 5.427], "atoms": 84, "thickness_between_outer_atoms_A": 20.5, "plane_at_the_interface_before_relaxing": "4 F"}, "electrode": {"bulk_lattice_lengths_A": [2.845, 2.845, 2.888], "atoms": 56, "thickness_between_outer_atoms_A": 9.7, "plane_at_the_interface_before_relaxing": "7 W", "strain_in_the_plane": "+2.0% and +2.0%"}, "shortest_distance_across": "2.15 Å, from the electrode's W to the film's F"}, "definitions": "The permittivity is along the film's normal. For a film of thickness t, 1/C per area is t/(ε ε₀) plus this one interface's inverse capacitance, and a capacitor's other interface adds its own. t counts from where the film would begin if all its atoms had the density of its middle, and each Å by which that plane is moved into the film adds 11.29/ε m²/F. A negative value only means that the film acts thinner than t. The added oxide thickness is the same quantity in Å of SiO₂. The electrode's imperfect screening is included. A small part of that, the Fermi level's rise within its bands, was worked out from its levels outside the program. Here t counts from 1.53 Å above the electrode's highest atom. Our DFT code's own output counts t from the input's dielectric_boundary, midway between the two sides, and lacks that small part, so it prints another value.", "with_relaxed_ions": {"method": "r²SCAN+rVV10, on 4×4 k-points with 0.15 eV of Gaussian smearing. A charged sheet over the film draws in 3×10¹² electrons per cm², and the values come from a straight line through the potential's change in the film. The ions relax in its field, at 0 K, with the film free along its normal and in shear but clamped in its plane. Constant forces cancel those that the first relaxation left.", "program": "Our DFT code (PAW, 500 eV)", "known_error": "The permittivity was a median of 4% from measurements at room temperature, on 39 crystals, but four of the five measured above 30 came out 18 to 110% too high. The inverse capacitance failed its check, and in trials on about 40 stacks a thicker film, a tighter relaxation or an electrode's finer k-mesh moved it by up to 0.8 m²/F, but for one that then fell into another structure.", "errors_from_the_lines_bend_and_any_leak_alone": {"permittivity": 0.04, "inverse_capacitance_m2_per_F": 0.09}, "static_permittivity": 6.93, "inverse_interface_capacitance_m2_per_F": -3.2, "added_oxide_thickness_A": -1.1}, "with_frozen_ions": {"method": "r²SCAN+rVV10, on 4×4 k-points with 0.15 eV of Gaussian smearing. A charged sheet over the film draws in 3×10¹² electrons per cm², and the values come from a straight line through the potential's change in the film. The ions are frozen.", "program": "Our DFT code (PAW, 500 eV)", "known_error": "The permittivity was 5% too high on average, against 36 measured crystals. This inverse capacitance wasn't compared with measurements. A k-mesh twice as fine moved it by up to 0.3 m²/F on ten electrodes. VASP repeated it within 0.5 on five of the six stacks that had a value in both codes.", "errors_from_the_lines_bend_and_any_leak_alone": {"permittivity": 0.0007, "inverse_capacitance_m2_per_F": 0.02}, "electronic_permittivity": 2.21, "inverse_interface_capacitance_m2_per_F": 0.3, "added_oxide_thickness_A": 0.1}, "bulk_crystal": {"method": "The dielectric response of the film's bulk crystal in r²SCAN+rVV10, along the film's normal, at 0 K and in a fixed cell", "program": "our DFT code", "known_error": "Against measurements, the electronic value was 5% too high on average (41 crystals). The static one was a median of 5% off (43), but up to 60% too high where a mode is soft, and over three times too high in rutile.", "pressure_at_this_lattice_GPa": -0.5, "static_permittivity": 7.05, "electronic_permittivity": 2.2}, "structure": {"about": "As relaxed above. The first 84 atoms are the film's.", "cell_in_the_plane_A": [[7.675, 0.0], [-3.837, 6.647]], "symbols": "F Ca F F Ca F F Ca F F Ca F F Ca F F Ca F F Ca F F Ca F F Ca F F Ca F F Ca F F Ca F F Ca F F Ca F F Ca F F Ca F F Ca F F Ca F F Ca F F Ca F F Ca F F Ca F F Ca F F Ca F F Ca F F Ca F F Ca F F Ca F N W N W N W N W N W N W N W N W N W N W N W N W N W N W N W N W N W N W N W N W N W N W N W N W N W N W N W N W", "positions_A": "-0.01 2.21 38.36; -3.85 6.64 37.56; 1.91 1.10 36.78; -3.85 6.64 35.23; 1.91 1.10 34.45; -0.01 2.21 33.67; 1.91 1.10 32.10; -0.01 2.21 31.32; -0.01 0.00 30.54; -0.01 2.21 28.98; -0.01 0.00 28.20; 1.91 1.10 27.42; -0.01 0.00 25.86; 1.91 1.10 25.08; -0.01 2.21 24.30; 1.91 1.10 22.72; 0.00 2.22 21.96; 7.61 0.03 21.13; -0.04 2.38 19.67; 0.02 0.03 18.78; 1.91 1.10 18.69; -1.93 5.54 38.36; -1.93 3.32 37.56; -0.01 4.43 36.78; -1.93 3.32 35.23; -0.01 4.43 34.45; -1.93 5.54 33.67; -0.01 4.43 32.10; -1.93 5.54 31.32; -1.93 3.32 30.54; -1.93 5.54 28.98; -1.93 3.32 28.20; -0.01 4.43 27.42; -1.93 3.32 25.85; -0.01 4.43 25.08; -1.93 5.54 24.30; 0.02 4.43 22.74; -1.95 5.54 21.96; -1.93 3.32 21.30; -2.06 5.43 19.67; 5.75 3.32 18.96; -0.39 4.55 17.87; 3.83 2.21 38.36; -0.01 6.64 37.56; 5.75 1.10 36.78; -0.01 6.64 35.23; 5.75 1.10 34.45; 3.83 2.21 33.67; 5.75 1.11 32.10; 3.83 2.21 31.32; 3.83 0.00 30.54; 3.83 2.21 28.98; 3.83 0.00 28.20; 5.75 1.10 27.42; 3.83 0.00 25.86; 5.75 1.10 25.08; 3.82 2.21 24.30; 5.74 1.08 22.74; 3.83 2.19 21.96; -0.01 6.58 21.13; 3.99 2.15 19.67; -0.05 6.66 18.78; 6.05 1.37 17.87; 1.91 5.54 38.36; 1.91 3.32 37.56; 3.83 4.43 36.78; 1.91 3.32 35.23; 3.83 4.43 34.45; 1.91 5.54 33.67; 3.83 4.43 32.10; 1.91 5.54 31.32; 1.91 3.32 30.54; 1.91 5.54 28.98; 1.91 3.32 28.20; 3.83 4.43 27.42; 1.91 3.32 25.86; 3.82 4.43 25.08; 1.91 5.54 24.30; 3.81 4.45 22.74; 1.91 5.54 21.94; 1.96 3.35 21.13; 1.91 5.54 19.40; 1.92 3.28 18.78; 3.91 4.03 17.87; 1.91 1.10 6.00; 1.36 2.69 7.10; 1.91 1.10 8.65; 1.36 2.69 10.00; 1.91 1.10 11.36; 1.33 2.73 12.87; 1.91 1.10 14.08; 1.41 2.67 15.49; 6.84 0.16 6.00; 6.29 1.74 7.10; 6.84 0.16 8.65; 6.30 1.74 10.00; 6.85 0.15 11.40; 6.27 1.80 12.84; 6.77 0.26 14.22; 6.24 1.68 15.74; -2.48 4.90 6.00; -3.03 6.49 7.10; -2.48 4.90 8.65; -3.02 6.49 10.00; -2.48 4.92 11.41; -3.05 6.44 12.87; -2.43 4.83 14.30; -3.04 6.54 15.49; 0.26 5.85 6.00; 3.55 0.79 7.10; 0.26 5.85 8.65; 3.55 0.79 10.00; 0.27 5.86 11.40; 3.61 0.79 12.87; 0.21 5.74 14.22; 3.51 0.75 15.49; 2.46 3.95 6.00; 1.91 5.54 7.10; 2.46 3.95 8.65; 1.91 5.54 10.00; 2.45 3.95 11.40; 1.91 5.54 12.86; 2.58 3.96 14.22; 1.91 5.54 15.53; 4.65 2.05 6.00; 4.10 3.64 7.10; 4.65 2.05 8.65; 4.10 3.64 10.00; 4.64 2.04 11.41; 4.17 3.62 12.84; 4.69 2.13 14.30; 4.08 3.71 15.74; -0.28 3.00 6.00; -0.83 4.59 7.10; -0.28 3.00 8.65; -0.83 4.59 10.00; -0.27 3.00 11.41; -0.88 4.54 12.84; -0.37 3.00 14.30; -0.76 4.57 15.74"}, "run_times": ["structure search with the learned potential PET-MAD and D3 (140 atoms): 197 s on 16 vCPUs (Intel Xeon).", "r²SCAN+rVV10 relaxation of the stack in our DFT code (140 atoms): 209 s on 16 vCPUs (AMD EPYC).", "r²SCAN+rVV10 gating of the stack with frozen ions in our DFT code (140 atoms): 438 s on 16 vCPUs (AMD EPYC).", "r²SCAN+rVV10 gating of the stack with relaxed ions in our DFT code (140 atoms): 602 s on 32 vCPUs (AMD EPYC).", "r²SCAN+rVV10 dielectric response of the bulk crystal in our DFT code (3 atoms): 15 s on 16 vCPUs (AMD EPYC)."]}